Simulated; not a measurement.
{"formula": "C10H12N4O2SZn", "space_group": "P-1", "property": "refractive index and optical absorption", "method": {"name": "r²SCAN+rVV10 by independent particles, moved to HSE06's gap, without excitons, local fields, phonons or spin–orbit coupling", "program": "dft", "known_error": "In our tests on three crystals of molecules or rare-gas atoms the refractive index was 6 to 9% too high, partly because their relaxed cells are denser than the measured ones."}, "notes": ["Local fields, which are strong in a molecule or a molecular ion, would lower the index most along its bonds, and can halve the birefringence, though they hardly changed a carbonate's.", "The onsets rest on HSE06's gap, which is too narrow in such crystals, and leave out excitons, which lower a real edge and so take back much of that error, or reverse it. In our two tests, that gap lay 0.3 and 0.4 eV above the measured edge of absorption.", "Coordinates of k are in the reciprocal axes of the conventional cell.", "The remaining notes are on the crystal's structure and ground state.", "In a crystal of molecules, the gap in r²SCAN+rVV10 was typically 35 to 45% narrower than by G₀W₀ in our tests."], "structure": {"cell": {"a": 7.104, "b": 8.294, "c": 10.425, "alpha": 77.42, "beta": 90.4, "gamma": 73.48}, "sites": [["Zn", "2i", -0.0078, 0.0653, 0.1521], ["C", "2i", 0.0288, 0.7209, 0.4979], ["C", "2i", 0.0663, 0.7916, 0.612], ["C", "2i", 0.0857, 0.249, 0.8947], ["C", "2i", 0.1507, 0.4037, 0.833], ["C", "2i", 0.2629, 0.7368, 0.6807], ["C", "2i", 0.3825, 0.9611, 0.3144], ["C", "2i", 0.3841, 0.3783, 0.1696], ["C", "2i", 0.3928, 0.4169, 0.2922], ["C", "2i", 0.4303, 0.6427, 0.6311], ["C", "2i", 0.4452, 0.7226, 0.8705], ["O", "2i", 0.0168, 0.7444, 0.0076], ["O", "2i", 0.1395, 0.12, 0.8427], ["N", "2i", 0.0697, 0.106, 0.3361], ["N", "2i", 0.2745, 0.7769, 0.7984], ["N", "2i", 0.2564, 0.0498, 0.3877], ["N", "2i", 0.4279, 0.0958, 0.64], ["H", "2i", 0.0499, 0.8002, 0.4036], ["H", "2i", 0.0974, 0.5097, 0.8819], ["H", "2i", 0.1224, 0.285, 0.505], ["H", "2i", 0.0989, 0.4457, 0.7288], ["H", "2i", 0.1284, 0.591, 0.5071], ["H", "2i", 0.3117, 0.3649, 0.8365], ["H", "2i", 0.2493, 0.4242, 0.1066], ["H", "2i", 0.2622, 0.4939, 0.3275], ["H", "2i", 0.326, 0.1266, 0.7057], ["H", "2i", 0.3834, 0.0646, 0.5575], ["H", "2i", 0.4215, 0.6186, 0.5336], ["H", "2i", 0.4439, 0.7613, 0.9635], ["S", "2i", 0.3262, 0.9112, 0.1689]], "relaxed_in": "r²SCAN+rVV10", "starting_structure": "a measured one from the Crystallography Open Database"}, "values": {"refractive_index_at_long_wavelengths": 1.89, "electronic_permittivity": 3.64, "refractive_index_at_589_nm": 2.01, "refractive_index_at_589_nm_by_polarisation": {"at 33° from b": 1.62, "at 20° from c": 1.96, "at 32° from a": 2.46}, "birefringence_at_long_wavelengths": 0.597, "birefringence_at_589_nm": 0.838, "abbe_number": 7.2, "onset_of_direct_absorption_at_1_per_μm_eV": 2.96, "onset_above_band_gap_eV": 0.08, "onset_of_direct_absorption_at_10_per_μm_eV": 3.11, "direct_absorption_at_589_nm_per_μm": 0, "efficiency_of_an_ideal_solar_cell_0.5_μm_thick_by_direct_absorption_percent": 5.0}, "ground_state": {"method": "r²SCAN+rVV10", "program": "dft", "energy_above_hull_meV_per_atom": 199, "magnetic_order": "none"}, "notes_on_the_results": {"notes": ["Every transition is moved up by 0.70 eV, which makes the least direct gap 2.93 eV, as in HSE06. The band gap in HSE06 is 2.88 eV, and without phonons nothing is absorbed between the two.", "The transition across r²SCAN+rVV10's least direct gap, at a point near k = (0.48, 0.01, −0.16), is weak: its Kane energy 2|p|²/m is 0.01 eV, as a mean over polarisations. The first transition at that point whose mean Kane energy is 1 eV or more lies 0.29 eV higher.", "Some polarisation reaches 1 per μm at 2.93 eV, and each has done so by 3.24 eV. But they don't all reach it at once until 3.40 eV.", "Up to 10 eV, the mean ε₂, smoothed by 0.1 eV, has 8 peaks, of which the lowest in energy and the most prominent are 6.4 at 3.2 eV, 2.3 at 4.0 eV, 2.9 at 6.7 eV and 2.7 at 7.7 eV.", "The mean indices, the absorption, its onsets and the efficiency are from n and k averaged over the three principal polarisations, whose permittivities are the eigenvalues of the complex tensor. The electronic permittivity is the mean of those eigenvalues in the static limit, and so needn't be the mean index squared.", "Sunlight (AM1.5G) offers 2.6 mA/cm² above the band gap of 2.88 eV, of which a film 500 nm thick on a mirror, with no reflection at its front, absorbs 2.1. With only the radiative loss of a perfect absorber with that gap, a film's efficiency would be 5.0%.", "The remaining notes are on the crystal's structure and ground state.", "Its volume ends 6% smaller than in the measured structure from which it began. The calculation leaves out thermal and zero-point expansion."]}, "run_times": {"this_property": ["HSE06 single point with band energies (60 atoms, 18 k-points, bands at 8 k-points): 35 s on 32 vCPUs (AMD EPYC).", "r²SCAN+rVV10 single point with independent-particle optics (60 atoms, 36 k-points, 244 bands, k·p interpolation between the k-points): 65 s on 16 vCPUs (Intel Xeon).", "r²SCAN+rVV10 single point with independent-particle optics (60 atoms, 36 k-points, 1 k-point for the optics, 77 empty bands): 25 s on 16 vCPUs (AMD EPYC).", "Together these used 43 vCPU-minutes."]}}